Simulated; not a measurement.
{"material": "Fe(110) on ZrO₂(110) (polar orthorhombic hafnia structure)", "family": "metal films on oxides and halides", "design": {"metal": "Fe(110)", "substrate": "o-ZrO2(110)"}, "interface": "Fe(110) on ZrO₂(110) (polar orthorhombic hafnia structure)", "metal_structure": "bcc", "model": "A clean film on a clean face, at 0 K. It is strained to a common cell with at least six of its atoms to a layer, and never to a smaller one or a multiple of that, even where the two lattices match, so it usually meets the face at many different sites. The work of adhesion is the work to part them, or twice the metal's surface energy if that is less. The contact angle follows from it by the Young–Dupré equation.", "method": "r²SCAN+rVV10 with PAW at 450 eV, in the DFT code. The learned potential PET-MAD searched for the face's reconstruction and the film's placing, and DFT relaxed the lowest that it found, with the ceramic's lower half held and the film's outer layers rigid. There is no dipole correction. Each material's crystal and surface energy, and an insulator's band edges, were calculated once beforehand, and aren't among this design's timed runs.", "check_against_measurements": {"summary": "The work of adhesion was compared with published wetting, mostly read at second hand (Harding 1970, Ogino 1973, Li 1992, Gladkikh 2015, and others). Nearly all is of liquid drops, whose works were divided by 0.78, the median ratio of the liquids' measured tensions to the calculated surface energies. On 46 pairs, changes were 0.73 J/m² off, against 0.84 for predicting none, but changes of substrate alone were no better than predicting none, and Fe, Co and Ni on silica came out about 1 J/m² too low. So the least change is supported only for a change of metal. A single contact angle, fitted to all pairs, does better, at 0.60. Pairs that reacted in the laboratory were left out, though some are allowed here, such as Ti on MgO. The angle was not scored, and the height and the barrier are unchecked. Three pairs that were found later, on Y₂O₃ and BaTiO₃, were missed by 0.4 to 0.6 J/m², and leave those figures nearly as they are. Only 16 of the listed crystals were compared, so the rest are unchecked, as are films of Sb, Bi and compounds.", "properties": {"work of adhesion": {"bar": "missed, with an error in a change of 0.73 J/m² where at most 0.45 was allowed, and 73% of signs right where 80% were needed", "least_change_taken_as_resolved": "0.8 J/m²"}}, "failed": {"a work of adhesion's change between two substrates": "an error in a change of 0.68 J/m², against a bar of 0.45 and 0.60 for predicting no change"}}, "known_limit": "The work to part is the strained film's, while the metal's surface energy is the unstrained one. The contact angle, the cap on the work of adhesion and any interface energy therefore mix the two, and may be biased where the strain changes the film's area by over 5%, as it does in this cell. The size of that bias wasn't calculated.", "warnings": ["PET-MAD has no spin and distorts iron films, so this placing is little better than random. A defect left in the film can lower the work by about 0.25 J/m².", "The pair was screened for reactions by a potential with no spin, which can miss this metal's."], "work_of_adhesion_J_per_m2": 1.68, "work_to_part_J_per_m2": 1.68, "work_to_part_before_sides_relax_J_per_m2": 2.53, "work_to_part_by_PET_MAD_J_per_m2": 2.31, "given_back_as_sides_relax_J_per_m2": {"film": 0.47, "ceramic": 0.37}, "contact_angle_degrees": 114, "metal_surface_energy_J_per_m2": 2.84, "ceramic_surface_energy_mean_of_both_faces_J_per_m2": 1.87, "first_layer_above_highest_ceramic_atom_angstrom": 1.78, "first_layer_to_nearest_ceramic_atom": {"Fe–O": {"least_angstrom": 1.99, "mean_angstrom": 2.31, "film_atoms": 6, "film_atoms_near_the_least": 4, "near_means_within_angstrom": 0.35}, "Fe–Zr": {"least_angstrom": 2.66, "mean_angstrom": 2.92, "film_atoms": 6, "film_atoms_near_the_least": 4, "near_means_within_angstrom": 0.35}}, "in_the_top_angstrom_of_a_cell_of_the_bare_face": "4 O and 2 Zr", "area_angstrom2": 37.2, "film_principal_strains": [0.0451, 0.0283], "angle_as_laid_between_film_shortest_in_plane_bond_and_face_shortest_repeat_degrees": 0.0, "k_mesh": [5, 4, 1], "electron_barrier_with_HSE06_edges_eV": 1.84, "ceramic_HSE06_gap_on_its_mesh_eV": 5.52, "barrier_range_over_the_middle_atoms_eV": 0.41, "barrier_definition": "The bulk's HSE06 conduction edge, lined up on the electrostatic potential at the slab's middle atoms, less the slab's r²SCAN+rVV10 Fermi level. The range is the span of those atoms' line-ups. That span is between single sites of a thin, relaxed slab, and isn't the mean's error. In 173 test designs the innermost atoms alone moved the mean by at most about 0.25 eV.", "bulk_HSE06_and_r2SCAN_edges_seconds_on_16_CPUs": 137, "crystals": ["ZrO₂ is indexed in Pca21, with a = 5.271 Å, b = 5.061 Å, c = 5.084 Å, as DFT relaxed it. It started from the Materials Project's entry mp-556605, which PET-MAD relaxed first."], "structure_relaxed_by_PET_MAD": {"cell_angstrom": [[0.0, 5.084, 0.0], [-7.308, 0.0, 0.0], [0.0, 0.0, 27.713]], "elements": ["O", "O", "O", "Zr", "Zr", "O", "O", "Zr", "Zr", "O", "O", "O", "O", "O", "O", "Zr", "Zr", "O", "O", "Zr", "Zr", "O", "O", "O", "O", "O", "O", "Zr", "Zr", "O", "O", "Zr", "Zr", "O", "O", "O", "Fe", "Fe", "Fe", "Fe", "Fe", "Fe", "Fe", "Fe", "Fe", "Fe", "Fe", "Fe", "Fe", "Fe", "Fe", "Fe", "Fe", "Fe", "Fe", "Fe", "Fe", "Fe", "Fe", "Fe"], "positions_angstrom": [[-2.486, 1.207, 5.5], [-6.895, 3.432, 5.522], [-2.376, 3.839, 5.686], [-4.077, 0.016, 5.941], [-0.707, 5.009, 5.969], [-5.995, 0.846, 6.035], [-4.48, 3.279, 6.818], [-2.503, 2.534, 7.251], [-6.332, 2.565, 7.267], [-0.806, 1.271, 7.598], [-3.681, 0.742, 7.717], [-0.748, 3.832, 7.718], [-5.965, 1.264, 9.092], [-3.103, 3.255, 9.13], [-5.863, 3.813, 9.201], [-0.378, 0.022, 9.422], [-4.197, 5.067, 9.591], [-2.206, 0.711, 10.001], [-0.696, 3.274, 10.496], [-6.026, 2.54, 10.884], [-2.502, 2.538, 11.047], [-4.359, 1.262, 11.259], [-7.146, 0.754, 11.336], [-4.225, 3.798, 11.388], [-2.235, 1.273, 12.829], [-6.53, 3.298, 12.745], [-2.09, 3.813, 12.894], [-3.887, -0.003, 13.065], [-0.374, 5.05, 13.147], [-5.69, 0.715, 13.613], [-4.21, 3.426, 14.453], [-2.21, 2.541, 14.646], [-6.079, 2.484, 14.632], [-0.54, 1.232, 14.821], [-3.357, 0.777, 15.11], [-0.409, 3.753, 14.926], [-4.585, 1.125, 16.621], [-4.616, 3.72, 16.577], [-7.413, 3.746, 16.797], [-9.806, 2.613, 17.144], [-7.478, 1.179, 16.763], [-9.848, 5.111, 16.771], [-3.596, 1.393, 18.652], [-3.443, 4.082, 18.604], [-5.874, 2.449, 18.12], [-8.175, 2.464, 18.586], [-5.93, 4.997, 18.177], [-8.322, 5.0, 18.534], [-4.789, 2.086, 20.195], [-4.789, 4.628, 20.195], [-7.225, 3.78, 20.195], [-9.66, 2.933, 20.195], [-7.225, 1.238, 20.195], [-9.66, 5.475, 20.195], [-3.571, 1.238, 22.213], [-3.571, 3.78, 22.213], [-6.007, 2.933, 22.213], [-8.443, 2.085, 22.213], [-6.007, 5.475, 22.213], [-8.443, 4.628, 22.213]]}, "structure_relaxed_by_DFT": {"cell_angstrom": [[0.0, 5.084, 0.0], [-7.308, 0.0, 0.0], [0.0, 0.0, 27.713]], "elements": ["O", "O", "O", "Zr", "Zr", "O", "O", "Zr", "Zr", "O", "O", "O", "O", "O", "O", "Zr", "Zr", "O", "O", "Zr", "Zr", "O", "O", "O", "O", "O", "O", "Zr", "Zr", "O", "O", "Zr", "Zr", "O", "O", "O", "Fe", "Fe", "Fe", "Fe", "Fe", "Fe", "Fe", "Fe", "Fe", "Fe", "Fe", "Fe", "Fe", "Fe", "Fe", "Fe", "Fe", "Fe", "Fe", "Fe", "Fe", "Fe", "Fe", "Fe"], "positions_angstrom": [[-2.486, 1.207, 5.5], [-6.895, 3.432, 5.522], [-2.376, 3.839, 5.686], [-4.077, 0.016, 5.941], [-0.707, 5.009, 5.969], [-5.995, 0.846, 6.035], [-4.48, 3.279, 6.818], [-2.503, 2.534, 7.251], [-6.332, 2.565, 7.267], [-0.806, 1.271, 7.598], [-3.681, 0.742, 7.717], [-0.748, 3.832, 7.718], [-5.965, 1.264, 9.092], [-3.103, 3.255, 9.13], [-5.863, 3.813, 9.201], [-0.378, 0.022, 9.422], [-4.197, 5.067, 9.591], [-2.206, 0.711, 10.001], [-0.701, 3.273, 10.464], [-6.024, 2.535, 10.875], [-2.498, 2.54, 11.067], [-4.358, 1.268, 11.251], [-7.146, 0.762, 11.324], [-4.208, 3.807, 11.384], [-2.225, 1.272, 12.813], [-6.539, 3.325, 12.692], [-2.067, 3.799, 12.902], [-3.86, -0.013, 13.097], [-0.392, 5.068, 13.154], [-5.677, 0.689, 13.618], [-4.193, 3.351, 14.381], [-2.199, 2.536, 14.683], [-6.082, 2.504, 14.524], [-0.514, 1.266, 14.794], [-3.275, 0.718, 15.116], [-0.384, 3.794, 14.93], [-4.652, 1.044, 16.766], [-4.603, 3.5, 16.723], [-7.245, 3.767, 16.867], [-9.606, 2.776, 17.329], [-7.244, 1.264, 16.873], [-9.627, 5.255, 16.796], [-3.458, 1.291, 18.893], [-3.54, 3.908, 18.916], [-5.872, 2.762, 18.759], [-8.231, 1.988, 18.966], [-5.89, 5.297, 18.776], [-8.344, 4.574, 18.881], [-4.662, 2.067, 20.853], [-4.662, 4.609, 20.853], [-7.098, 3.762, 20.853], [-9.534, 2.915, 20.853], [-7.098, 1.22, 20.853], [-9.534, 5.457, 20.853], [-3.444, 1.22, 22.872], [-3.444, 3.762, 22.872], [-5.88, 2.915, 22.872], [-8.316, 2.067, 22.872], [-5.88, 5.457, 22.872], [-8.316, 4.609, 22.872]]}, "run_times": ["search of a film's placings with PET-MAD (60 atoms): 66 s on 16 vCPUs (AMD EPYC).", "r²SCAN+rVV10 relaxation of a slab, 5 runs (24 to 60 atoms): 35 to 1,081 s each on 16 vCPUs (AMD EPYC).", "r²SCAN+rVV10 levels of a slab (60 atoms): 86 s on 16 vCPUs (AMD EPYC)."]}